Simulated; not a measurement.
{"formula": "Zr6Pt7Al16", "space_group": "Fm-3m", "property": "a calculation that gave no result", "of": {"calculation": "a search for hops in a learned potential", "settings": {"ion": "Al", "by": "vacancy"}}, "method": {"name": "a search for hops in a learned potential, for the crystal as relaxed in r²SCAN", "program": "UPET 0.3.1, and the DFT code"}, "structure": {"cell": {"a": 12.353}, "sites": [["Zr", "24e", 0.3137, 0, 0], ["Pt", "4a", 0, 0, 0], ["Pt", "24d", 0, 0.25, 0.25], ["Al", "32f", 0.1202, 0.1202, 0.1202], ["Al", "32f", 0.3341, 0.3341, 0.3341]], "relaxed_in": "r²SCAN", "starting_structure": "a calculated one from the Materials Project"}, "ground_state": {"method": "r²SCAN", "program": "dft", "energy_above_hull_meV_per_atom": 0, "magnetic_order": "none"}, "notes_on_the_results": {"notes": ["No barrier is given for Al by vacancies, since the lowest path that was found between Al's own sites needs a hop of 2.97 Å, while Pt's lie 2.52 Å from them, so that a cycle of jumps through those, which isn't tried, may be lower. So DFT had no sound path to calculate. The search ran in the learned potential PET-MAD, in a supercell of 116 atoms that repeats every 12.4 Å, with the crystal's lattice held. The vacancy and its saddles were then relaxed again in a cell of 232 atoms (17.5 Å), whose energies are given. The vacancy is lowest at Al1. It is 0.42 eV higher at Al2. Energies are counted from the vacancy's lowest form. The vacancy's lowest hops are one from Al1 to Al1, of 2.97 Å along ⟨100⟩, with its saddle at 0.99 eV; one from Al1 to Al2, of 2.76 Å, at 1.32 eV. Of 5 candidate hops, 2 were followed to a saddle. The search dropped 1 of the 5 beforehand, for lying over about 5 eV halfway or for sliding to another resting place. As the potential relaxes them, without DFT, the hops that it followed to a saddle cross the crystal in all three directions at 1.32 eV, which fails a check and may be far off. That figure doesn't count as a value. Every barrier, place, length and energy here, but the perfect crystal's, comes from structures that the learned potential relaxed and DFT didn't. Within one search, any second potential only recalculates the energies, with no atom moved, and its figures aren't given here."]}, "run_times": {"this_calculation": ["The learned potential PET-MAD, relaxations and nudged elastic bands for a vacancy's hops, then single points of the smaller cell in PET-OMat (115 atoms, at least 2 paths, minima and saddles relaxed again with 231 atoms): 6.5 min on 16 vCPUs (AMD EPYC)."]}}